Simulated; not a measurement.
{"step": "SiBr2Cl* → SiBr2* + Cl*", "face": "ZrSi₂(021)", "about": "Part of a network of reactions for the thermal atomic layer deposition of ZrSi2 on itself. The slab was cut from the crystal at rev-vdW-DF2's lattice (a = 3.698, b = 14.789, c = 3.674 Å), and is 8.9 Å thick, with its lowest 56% of atoms held and Si outermost. In rev-vdW-DF2 it had the lowest surface energy, by only 2.8%, of 36 endings of 9 low-index faces that aren't polar, each in its smallest cell, at chemical potentials midway between those of the film's equilibria with its two neighbouring solids. In rev-vdW-DF2's tests of this slab with Cl, CO and an adatom, a finer k-mesh than the energies' moved an energy of adsorption by up to 0.02 eV (1.3%), a wider cell (where the site was the same) by 0.03 eV (2.3%), and more held layers by 0.10 eV (7.1%), where the percentages are of those energies' mean size. By rev-vdW-DF2's static energies this ending would take up more Si even at the film's Si-poor limit, so a lone fragment here binds to a face that would probably be partly covered.", "method": "Plane-wave PAW DFT in our DFT code. rev-vdW-DF2 made the structures and vibrations, from starts that learned potentials proposed, and r²SCAN+rVV10, optB88-vdW and RPBE are single points on those structures. optB88-vdW is close kin to rev-vdW-DF2, so their agreement shows little, and RPBE has no dispersion, so it binds large fragments too weakly. A star marks what is adsorbed. Each fragment is alone in its cell on a clean face, where a film that grows is crowded and rough. Energies are electronic, with no zero-point energy unless they say so. The slab is Zr18Si36, with its lowest 30 atoms held, in a cell of 0.92 nm² by 25 Å, with a dipole correction. Its k-mesh is 2×2 shifted for structures and 3×3 for energies, which are extrapolated from a Gaussian smearing of 0.2 eV. Each energy had a search for lower electronic states. rev-vdW-DF2's also tested for a magnet, and the other methods have spin only where it found one. Wavenumbers are with the slab held still, so by the reduced mass the stretch of a bond to one of its atoms is too low, by up to about half where that atom is much the lighter. Reactants and products are each at their lowest found, and apart, from runs that aren't among those timed here. Atoms count as bonded within 1.22 times the sum of their covalent radii plus 0.1 Å, and hollows of different stacking aren't told apart.", "search": "The learned potential PET-MAD began 18 scans and 40 guesses with the bonds half made, and refined the lowest, which it also tried at 24 other places. Another learned potential climbed from 32 copies of the lowest tops. DFT tried 4 of the lowest paths, and a lower one may exist. Moves between sites and conformers are taken to be faster than the step. One calculator jumped between all these structures, which is the likely cause of any warning on its trajectory's energy.", "known_errors": ["Against 15 barriers of small molecules on Ru, Rh, Ir and NiAl, derived from measurements (three are those of functionals that match molecular beams, one of them RPBE), the mean absolute error was 0.41 eV (46% of the mean size) in rev-vdW-DF2, 0.50 (55%) in r²SCAN+rVV10, 0.35 (39%) in optB88-vdW and 0.16 (18%) in RPBE. On average rev-vdW-DF2 put the 7 from the gas 0.56 eV (77%) too low, the 5 splittings on the surface 0.29 eV (31%) too low and the 3 recombinations 0.28 eV (22%) too high. In rev-vdW-DF2, 29 differences between them of over 0.2 eV (0.87 on average) were 58% off, and 86% had the right sign. So rev-vdW-DF2 missed our pass mark (0.2 eV and 25%, with differences under 50% off and 85% right in sign). RPBE met it. Trends between faces are barely tested. No measured case had a halogen, a precursor or a large ligand, or was on Mo or a silicide.", "A random 162 steps were searched again on PET-MAD alone, about three times as hard and from another seed. In rev-vdW-DF2 its top was over 0.1 eV lower (about 14% of a typical barrier) in 24, and that much higher in 11. Only 10 of the lower ones were converged saddles that lead to the products, and those were at most 0.5 eV lower.", "As a test of the program alone, VASP made r²SCAN+rVV10 single points on the same structures for 1099 steps of smaller fragments without spin. Its barriers differed from our DFT code's by a mean 0.004 eV (0.6% of their mean size), and by at most 0.03."], "outcome": "The top is a saddle that was converged on DFT's forces, with a negative curvature along its mode. DFT relaxations from its two sides gave the structures before and after it. Those could stop at 0.05 eV/Å, so either may be a shelf and no true minimum.", "top_above_the_reactants_eV": {"r²SCAN+rVV10": 0.59, "optB88-vdW": 0.55, "RPBE": 0.74}, "reaction_energy_eV": {"rev-vdW-DF2": -0.72, "r²SCAN+rVV10": -0.77, "optB88-vdW": -0.63, "RPBE": -0.68, "range": "0.14 eV, 20% of their mean size (0.14 eV without RPBE)", "signs": "agree"}, "rates": {"about": "By transition-state theory, at kT/h over the highest in free energy of the top and the two sides, with no tunnelling, diffusion or count of equivalent paths. Where two fragments meet, a constant is per site, and is to be multiplied by both coverages. The adsorbate's atoms vibrate harmonically on a rigid slab, with imaginary modes and those under 50 cm⁻¹ raised to that, which understates the entropy of what is loosely bound.", "°C": [200, 300, 400], "forward": {"rev-vdW-DF2_zero_point_change_to_the_top_eV": -0.03, "rev-vdW-DF2_prefactor_over_the_top_at_300_°C_per_s": "1.6e+12", "log10_rate_constant_per_s": {"rev-vdW-DF2": [7.8, 8.6, 9.2], "r²SCAN+rVV10": [6.1, 7.2, 8.0], "optB88-vdW": [6.5, 7.6, 8.3], "RPBE": [4.5, 5.9, 6.8], "range": [3.3, 2.7, 2.4], "range_without_RPBE": [1.7, 1.4, 1.2]}}, "backward": {"rev-vdW-DF2_zero_point_change_to_the_top_eV": -0.02, "rev-vdW-DF2_prefactor_over_the_top_at_300_°C_per_s": "2.2e+12", "log10_rate_constant_per_s": {"rev-vdW-DF2": [0.2, 2.3, 3.8], "r²SCAN+rVV10": [-2.0, 0.5, 2.3], "optB88-vdW": [-0.1, 2.1, 3.6], "RPBE": [-2.7, 0.0, 1.8], "range": [2.9, 2.3, 2.0], "range_without_RPBE": [2.2, 1.8, 1.5]}}}, "in_rev-vdW-DF2": {"apart": {"SiBr2Cl*": "Si to 1 Si; Br to 1 Zr", "SiBr2*": "Si to 2 Si and 1 Zr", "Cl*": "Cl to 1 Si and 1 Zr"}, "along_the_path": {"before": {"eV_against_the_top_on_the_structures_mesh": -0.04, "parting_Cl1–Si2_Å": 2.31, "bonded": "Cl to 1 Zr; Si to 1 Zr; Br to 1 Zr"}, "top": {"eV_against_the_top_on_the_structures_mesh": 0.0, "parting_Cl1–Si2_Å": 2.44, "bonded": "Cl to 1 Zr; Si to 1 Si and 1 Zr; Br to 1 Zr"}, "after": {"eV_against_the_top_on_the_structures_mesh": -0.74, "parting_Cl1–Si2_Å": 3.41, "bonded": "Cl to 1 Si and 1 Zr; Si to 2 Si and 1 Zr; Br to 1 Zr"}}, "at_the_top": {"bonds_to_the_slab_Å": {"Cl1–Zr(s)": [2.62], "Si2–Zr(s)": [2.72], "Si2–Si(s)": [2.86], "Br3–Zr(s)": [2.91]}, "own_bonds_Å": {"Cl1–Si2": 2.44, "Si2–Br3": 2.42, "Si2–Br4": 2.26}, "bader_charge_e": -0.77, "bader_charges_e": {"Cl1": -0.65, "Si2": 1.07, "Br3": -0.57, "Br4": -0.61}, "work_function_eV": {"clean": 4.95, "with_it": 5.09}, "d_band_centre_of_the_bonded_atoms_when_clean_eV": 1.29, "largest_move_of_a_slab_atom_Å": 1.1, "wavenumbers_cm-1": "30 45 50 72 99 113 118 128 168 223 279 402", "structure_Å": "Cl1 0.00 0.00 1.21; Si2 1.76 -1.69 1.07; Br3 3.31 0.11 1.55; Br4 1.45 -2.52 3.15; Zr(s) -0.87 1.05 -1.03; Zr(s) 1.97 -3.10 -1.25; Si(s) 1.42 -0.48 -1.49; Zr(s) 4.10 0.00 -1.25"}}, "doubts": ["Some of these results are doubtful; see the notes after them."], "notes_on_the_results": {"doubts": ["On a rigid slab the saddle has no imaginary mode, so its lowest one is left out of the rates.", "The top moves an atom of the slab by 1.1 Å, so it doesn't simply lie on the face as that was cut."]}, "run_times": ["a search for a fragment's poses with the learned potential PET-MAD (58 atoms): 687 s on 16 vCPUs (Intel Xeon).", "a search for a step's saddles with the learned potential PET-MAD (58 atoms): 734 s on 16 vCPUs (AMD EPYC).", "rev-vdW-DF2 search for a saddle and its ends in our DFT code, with the learned potential PET-MAD choosing the steps, 2 runs (58 atoms): 357 to 492 s each on 16 vCPUs (AMD EPYC).", "rev-vdW-DF2 relaxation of a slab in our DFT code (54 atoms): 18 s on 16 vCPUs (AMD EPYC).", "rev-vdW-DF2 single point on a slab in our DFT code, with a search for lower electronic states, 3 runs (54 to 58 atoms): 11 to 295 s each on 16 vCPUs (AMD EPYC, Intel Xeon).", "r²SCAN+rVV10 single point on a slab in our DFT code, with a search for lower electronic states, 2 runs (54 to 58 atoms): 101 to 105 s each on 16 vCPUs (Intel Xeon).", "optB88-vdW single point on a slab in our DFT code, with a search for lower electronic states, 2 runs (54 to 58 atoms): 20 to 50 s each on 16 vCPUs (AMD EPYC, Intel Xeon).", "RPBE single point on a slab in our DFT code, with a search for lower electronic states, 2 runs (54 to 58 atoms): 16 to 47 s each on 16 vCPUs (AMD EPYC, Intel Xeon).", "searches for saddles and their ends with a learned potential, and not DFT (58 atoms): 14 s on one shared H100.", "rev-vdW-DF2 force constants of an adsorbate by finite differences in our DFT code (58 atoms): 290 s on 16 vCPUs (Intel Xeon)."]}